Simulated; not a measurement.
{"subject": "A step of wet etching: the Si–N bond of Si(OPO(OH)₂)(OH)₂–NHSiH₃, attacked in water by H₂PO₄⁻, with 3 further water molecules", "context": "The cluster is a free molecule that stands for one site of nitride in phosphoric acid, with no lattice to hold it. The etchant is met in hot phosphoric acid. Clusters and etchants are crossed systematically, so this needn't be a workable etch, and one step's rate isn't a film's etch rate.", "cluster_smiles": "O=P(O)(O)O[Si:1](O)(O)[NH:2][SiH3]", "etchant_smiles": "[O-:3]P(O)(O)=O", "numbered_atoms": "1 is the centre, 2 leaves it, and 3 or an atom like it attacks. Protons on N, O, S and halogens are free to move, so the names are of the starting forms.", "total_charge": -1, "method": {"search": "A learned potential (OrbMol-v2), with a correction for the solvent that we fitted to DFT, searched at random for the complexes, intermediates and saddles, with protons passing directly or by way of the other molecules. It kept only paths on which the named etchant breaks the named bond, though a water may bind the centre too, and which leave the cluster's other bonds whole. So an attack by another of the molecules, on another bond or on a capping group may be faster. Most of that search ran on a quicker network that we taught to copy the potential, which then refined the lowest. All structures are closed shells, so no path by way of radicals, or of the solid's own electrons and holes, was searched.", "structures_and_vibrations": "B3LYP-D4 in PySCF, in a C-PCM continuum of water with SMD's radii (but at least 2 Å for metals), then converged the lowest candidates, followed each saddle downhill to both its ends by relaxations in short steps, and gave the vibrations, by differences of its forces. Its basis is def2-SVP on H to F, and def2-TZVP on heavier atoms without the main groups' f functions, with diffuse functions on N, chalcogens and halogens. Every structure, vibration and energy here is from DFT or beyond. ", "energies": "Final energies are single points by PySCF, in the def2-TZVPD basis with density fitting, in SMD's continuum of water at 25 °C, with SMD18's radii for Br and I and at least 2 Å for each metal. Elements past Kr have def2's scalar-relativistic core potentials, and there is no other relativity, no spin–orbit coupling and no counterpoise correction. The second continuum is C-PCM, with 1.2 times the van der Waals radii (1.32 Å for H, and at least 2.4 Å for metals) and no surface tensions. The values in a vacuum are on the same structures. There most ions with two or more negative charges don't bind their last electrons, which only the basis holds in. CCSD(T) is a composite estimate of its basis limit in a vacuum, with ωB97M-V's solvation energy added: Hartree–Fock in quadruple zeta, MP2's correlation extrapolated from triple and quadruple zeta (both by PySCF), and Psi4's DLPNO-CCSD(T) less its local MP2 in triple zeta, with its normal cut-offs, but for a tight one on pairs and looser ones on triples. The bases are jun-cc-pV(n+d)Z for H, B to F and Al to Cl, cc-pwCVnZ for the d block, and aug-cc-pwCVnZ less its highest diffuse shell for the heavier p block, with core potentials from Cu on. The d block's outer cores and the heavier p block's d shells are correlated, and other cores are frozen. On 14 small reactions of ours, the local approximation was 0.014 eV (0.6% of their mean size) from canonical CCSD(T) on average, and at most 0.04 eV (3%), and bound every complex a little too weakly.", "charges_and_bond_orders": "Charges, Wiberg's bond orders (both in intrinsic atomic orbitals) and frontier levels are ωB97M-V's in SMD. Atoms are numbered by their lines in that point's own structure, and angles are in degrees.", "free_energies": "A free energy adds to each method's energy the zero-point and thermal terms of a rigid rotor and harmonic oscillator, with Grimme's free-rotor entropy for soft modes, at 1 mol/L. Each state is the lowest arrangement that was found for it, with no symmetry number or entropy of conformers, so values are for one bond. Changes of conformer and of hydrogen bonds, the moves of protons away from an intermediate's centre or within the reactants' and products' complexes, and a metal's uptake of water are all taken to be fast.", "barriers_and_rates": "The barrier is the largest rise in free energy along the path, from the separate reactants, their complex, or any intermediate that is reached before that rise's top. B3LYP-D4, with estimated thermal terms, judges which minima off the path are so reached. But where such a minimum seemed deep enough to raise the barrier, and its way in lay within about 30 kJ/mol of that top, ωB97M-V at 25 °C settles it for all methods. Every method's barrier is along the path that is lowest by ωB97M-V, which needn't be its own lowest. Rates are Eyring's, with no tunnelling or recrossing. The continuum is that of pure water at 25 °C at every temperature, which is a rough stand-in for a hot or concentrated bath, and its own entropy is counted in the energy. Bringing molecules together costs a gas's entropy here, so a barrier from the separate reactants probably grows too fast with temperature, by roughly 15 kJ/mol in 100 K, and these rates give no reliable activation energy."}, "known_errors": "These calculations missed their check against measurements, in every method. On 31 measured rates of molecules in water, ωB97M-V's barriers are 13 kJ/mol (17%) off on average, which is over a hundredfold in rate. It orders 49 of 53 clearly different pairs of molecules' rates rightly, but its differences are about as far off as the measured ones are large. Against 19 etch rates of Si, Ge and their compounds, each taken as one site's barrier, it's 27 kJ/mol (30%) off, and orders only 16 of 21 clear pairs rightly, so it doesn't predict selectivities. Its 22 activation energies are 30 kJ/mol (51%) too low on average. No molecule tested an oxidation, fluoride's attack on Si, or any bond of Si or Ge but Si–O, and nothing tested HfO₂, ZrO₂, a low-k film or any III–V compound but AlN. For Si–N bonds, ωB97M-V's barriers are 38 kJ/mol (40%) too low on average against six etch rates of silicon nitride, and they wrongly make it faster than silica in dilute HF. In our own tests, three new searches in place of the one, with an earlier and less thorough way of following them up, moved 102 barriers by 4 kJ/mol (6%) on average, 13 of them by over 10, and by at most 26. Converging and vibrating the structures again in a triple-zeta basis on every atom moved 21 smaller cases' barriers by 1.2 kJ/mol (1.4%) on average, and by at most 4. The forces leave out the grid's response. Adding it, on a finer grid, moved 34 structures' free energies by 0.3 kJ/mol on average (0.4% of a typical barrier), and by at most 3.", "separate_reactants": {"about": "The zero of every level is the cluster alone at 1 mol/L, and the etchant together with its waters at 1 mol/L, each in the continuum.", "cluster": {"centre": "Si6", "centre's_charge": 1.92, "centre's_neighbours": [{"atoms": "Si6–N9", "group": "NH(Si), which leaves", "length_ang": 1.685, "bond_order": 0.82, "charge": -1.21, "hydrogen_bonds_accepted": 0}, {"atoms": "Si6–O5", "group": "O(P)", "length_ang": 1.676, "bond_order": 0.62, "charge": -0.97, "hydrogen_bonds_accepted": 0, "angle_from_the_leaving_atom": 114}, {"atoms": "Si6–O7", "group": "OH", "length_ang": 1.639, "bond_order": 0.74, "charge": -0.89, "hydrogen_bonds_accepted": 1, "angle_from_the_leaving_atom": 113}, {"atoms": "Si6–O8", "group": "OH", "length_ang": 1.624, "bond_order": 0.79, "charge": -0.9, "hydrogen_bonds_accepted": 0, "angle_from_the_leaving_atom": 107}], "highest_filled_eV": -10.214, "lowest_empty_eV": 0.597}, "etchant_with_its_waters": {"molecules": "H₂PO₄⁻ + 3 H₂O", "highest_filled_eV": -10.132}}, "mechanism": "associative: the centre takes a new group, and the bond breaks afterwards", "lowest_path_found": [{"point": "the reactants' complex", "molecules": "Si₂H₈PNO₆ + H₂PO₄⁻ + 3 H₂O", "free_energy_at_25_C_kJ_per_mol": {"ωB97M-V": -36.8, "PBE0-D3(BJ)": -46.4, "r²SCAN-D4": -47.6, "LC-ωPBE-D3(BJ)": -41.2, "ωB97M-V in C-PCM": -43.0}, "energy_without_thermal_terms_by_ωB97M-V_kJ_per_mol": -98.4, "centre": "Si6", "centre's_charge": 1.89, "centre's_neighbours": [{"atoms": "Si6–N9", "group": "NH(Si), which leaves", "length_ang": 1.699, "bond_order": 0.78, "charge": -1.21, "hydrogen_bonds_accepted": 0}, {"atoms": "Si6–O5", "group": "O(P)", "length_ang": 1.675, "bond_order": 0.62, "charge": -0.98, "hydrogen_bonds_accepted": 0, "angle_from_the_leaving_atom": 112}, {"atoms": "Si6–O7", "group": "OH", "length_ang": 1.625, "bond_order": 0.79, "charge": -0.93, "hydrogen_bonds_accepted": 0, "angle_from_the_leaving_atom": 109}, {"atoms": "Si6–O8", "group": "OH", "length_ang": 1.624, "bond_order": 0.79, "charge": -0.94, "hydrogen_bonds_accepted": 0, "angle_from_the_leaving_atom": 112}]}, {"point": "saddle 1", "what": "Between the two ends of its descents, Si6–O14 forms.", "unstable_mode_per_cm": "92i", "that_mode_mostly_changes": ["Si6–O14"], "free_energy_at_25_C_kJ_per_mol": {"ωB97M-V": -2.3, "PBE0-D3(BJ)": -7.4, "r²SCAN-D4": -11.1, "LC-ωPBE-D3(BJ)": -5.6, "ωB97M-V in C-PCM": -3.4}, "energy_without_thermal_terms_by_ωB97M-V_kJ_per_mol": -75.1, "centre": "Si6", "centre's_charge": 1.89, "centre's_neighbours": [{"atoms": "Si6–N9", "group": "NH₂(Si), which leaves", "length_ang": 1.843, "bond_order": 0.54, "charge": -0.96, "hydrogen_bonds_accepted": 0}, {"atoms": "Si6–O5", "group": "O(P)", "length_ang": 1.63, "bond_order": 0.7, "charge": -0.98, "hydrogen_bonds_accepted": 0, "angle_from_the_leaving_atom": 100}, {"atoms": "Si6–O7", "group": "OH", "length_ang": 1.61, "bond_order": 0.84, "charge": -0.91, "hydrogen_bonds_accepted": 0, "angle_from_the_leaving_atom": 99}, {"atoms": "Si6–O8", "group": "OH", "length_ang": 1.627, "bond_order": 0.78, "charge": -0.9, "hydrogen_bonds_accepted": 0, "angle_from_the_leaving_atom": 97}, {"atoms": "Si6–O14", "group": "O(P)", "length_ang": 2.527, "bond_order": 0.15, "charge": -1.07, "hydrogen_bonds_accepted": 0, "angle_from_the_leaving_atom": 173}]}, {"point": "intermediate 1", "what": "an adduct", "molecules": "Si₂H₁₀P₂NO₁₀⁻ + 3 H₂O", "free_energy_at_25_C_kJ_per_mol": {"ωB97M-V": -38.8, "PBE0-D3(BJ)": -43.7, "r²SCAN-D4": -47.3, "LC-ωPBE-D3(BJ)": -46.4, "ωB97M-V in C-PCM": -35.3}, "energy_without_thermal_terms_by_ωB97M-V_kJ_per_mol": -113.7, "centre": "Si6", "centre's_charge": 1.86, "centre's_neighbours": [{"atoms": "Si6–N9", "group": "NH₂(Si), which leaves", "length_ang": 2.005, "bond_order": 0.4, "charge": -0.93, "hydrogen_bonds_accepted": 0}, {"atoms": "Si6–O5", "group": "O(P)", "length_ang": 1.67, "bond_order": 0.63, "charge": -0.99, "hydrogen_bonds_accepted": 0, "angle_from_the_leaving_atom": 88}, {"atoms": "Si6–O7", "group": "OH", "length_ang": 1.673, "bond_order": 0.7, "charge": -0.88, "hydrogen_bonds_accepted": 1, "angle_from_the_leaving_atom": 85}, {"atoms": "Si6–O8", "group": "OH", "length_ang": 1.643, "bond_order": 0.76, "charge": -0.91, "hydrogen_bonds_accepted": 0, "angle_from_the_leaving_atom": 85}, {"atoms": "Si6–O14", "group": "O(P)", "length_ang": 1.763, "bond_order": 0.54, "charge": -0.98, "hydrogen_bonds_accepted": 0, "angle_from_the_leaving_atom": 176}]}, {"point": "saddle 2", "what": "Between the two ends of its descents, Si6–N9 breaks.", "unstable_mode_per_cm": "108i", "that_mode_mostly_changes": ["Si6–N9"], "free_energy_at_25_C_kJ_per_mol": {"ωB97M-V": -29.0, "PBE0-D3(BJ)": -33.1, "r²SCAN-D4": -38.6, "LC-ωPBE-D3(BJ)": -31.4, "ωB97M-V in C-PCM": -30.2}, "energy_without_thermal_terms_by_ωB97M-V_kJ_per_mol": -94.1, "centre": "Si6", "centre's_charge": 1.92, "centre's_neighbours": [{"atoms": "Si6–N9", "group": "NH₂(Si), which leaves", "length_ang": 2.638, "bond_order": 0.13, "charge": -0.99, "hydrogen_bonds_accepted": 0}, {"atoms": "Si6–O5", "group": "O(P)", "length_ang": 1.64, "bond_order": 0.68, "charge": -0.98, "hydrogen_bonds_accepted": 0, "angle_from_the_leaving_atom": 79}, {"atoms": "Si6–O7", "group": "OH", "length_ang": 1.645, "bond_order": 0.73, "charge": -0.88, "hydrogen_bonds_accepted": 1, "angle_from_the_leaving_atom": 76}, {"atoms": "Si6–O8", "group": "OH", "length_ang": 1.615, "bond_order": 0.81, "charge": -0.92, "hydrogen_bonds_accepted": 0, "angle_from_the_leaving_atom": 78}, {"atoms": "Si6–O14", "group": "O(P)", "length_ang": 1.686, "bond_order": 0.62, "charge": -0.98, "hydrogen_bonds_accepted": 0, "angle_from_the_leaving_atom": 176}]}, {"point": "the products' complex", "molecules": "SiH₄P₂O₁₀²⁻ + SiH₆N⁺ + 3 H₂O", "free_energy_at_25_C_kJ_per_mol": {"ωB97M-V": -70.8, "PBE0-D3(BJ)": -78.0, "r²SCAN-D4": -81.8, "LC-ωPBE-D3(BJ)": -76.1, "ωB97M-V in C-PCM": -69.6}, "energy_without_thermal_terms_by_ωB97M-V_kJ_per_mol": -141.6, "centre": "Si6", "centre's_charge": 1.95, "centre's_neighbours": [{"atoms": "Si6–N9", "group": "NH₃(Si), which leaves", "length_ang": 4.318, "bond_order": 0, "charge": -0.8, "hydrogen_bonds_accepted": 0}, {"atoms": "Si6–O5", "group": "O(P)", "length_ang": 1.627, "bond_order": 0.7, "charge": -0.99, "hydrogen_bonds_accepted": 0}, {"atoms": "Si6–O7", "group": "OH", "length_ang": 1.627, "bond_order": 0.77, "charge": -0.9, "hydrogen_bonds_accepted": 0}, {"atoms": "Si6–O8", "group": "OH", "length_ang": 1.629, "bond_order": 0.76, "charge": -0.91, "hydrogen_bonds_accepted": 1}, {"atoms": "Si6–O11", "group": "O(P)", "length_ang": 1.63, "bond_order": 0.71, "charge": -0.99, "hydrogen_bonds_accepted": 0}]}], "barrier": {"at_25_C_kJ_per_mol": {"ωB97M-V": 34.5, "PBE0-D3(BJ)": 39.0, "r²SCAN-D4": 36.5, "LC-ωPBE-D3(BJ)": 35.7, "ωB97M-V in C-PCM": 39.6}, "range_over_the_methods_kJ_per_mol": 5.1, "that_range_as_percent_of_ωB97M-V's_barrier": 15, "by_ωB97M-V_it_runs": "from the reactants' complex to saddle 1", "its_parts_by_ωB97M-V_kJ_per_mol": {"energy_in_a_vacuum": 114.8, "the_continuum": -91.6, "zero_point_energy": 7.0, "thermal_enthalpy": -3.2, "minus_T_times_entropy": 7.5}, "the_same_rise_by_the_structures'_B3LYP-D4_kJ_per_mol": 38.4}, "rates": [{"celsius": 25, "barrier_by_ωB97M-V_kJ_per_mol": 34.5, "log10_of_the_rate_per_second_with_1_mol_per_L_of_etchant": {"ωB97M-V": 6.7, "PBE0-D3(BJ)": 6.0, "r²SCAN-D4": 6.4, "LC-ωPBE-D3(BJ)": 6.5, "ωB97M-V in C-PCM": 5.9}, "log10_of_the_dilute_rate_constant_from_the_separate_reactants_by_ωB97M-V_L_per_mol_s": "so high that the reactants' meeting would limit it"}, {"celsius": 80, "barrier_by_ωB97M-V_kJ_per_mol": 35.6, "log10_of_the_rate_per_second_with_1_mol_per_L_of_etchant": {"ωB97M-V": 7.6, "PBE0-D3(BJ)": 7.0, "r²SCAN-D4": 7.3, "LC-ωPBE-D3(BJ)": 7.4, "ωB97M-V in C-PCM": 6.9}}, {"celsius": 160, "barrier_by_ωB97M-V_kJ_per_mol": 37.1, "log10_of_the_rate_per_second_with_1_mol_per_L_of_etchant": {"ωB97M-V": 8.5, "PBE0-D3(BJ)": 7.9, "r²SCAN-D4": 8.3, "LC-ωPBE-D3(BJ)": 8.4, "ωB97M-V in C-PCM": 7.9}}], "net_reaction": {"about": "That bond's reaction with the neutral reagent, between separate molecules in the continuum with no explicit water, each at 1 mol/L but for water, which is pure. Against eight measured equilibria, ωB97M-V's net reactions are 28 kJ/mol (109%) too favourable for the four in which HF replaces a borate's OH, and 6 (47%) off on average for the rest.", "smiles": "O=P(O)(O)O + O=P(O)(O)O[Si](O)(O)N[SiH3] >> N[SiH3] + O=P(O)(O)O[Si](O)(O)OP(=O)(O)O", "free_energy_at_25_C_kJ_per_mol": {"ωB97M-V": -43.0, "PBE0-D3(BJ)": -44.7, "r²SCAN-D4": -48.9, "LC-ωPBE-D3(BJ)": -42.9, "CCSD(T)": -42.6, "ωB97M-V in C-PCM": -52.1}, "energy_without_thermal_terms_by_ωB97M-V_kJ_per_mol": -47.9}, "other_saddles_or_held_points": {"about": "These are the structures' own B3LYP-D4 energies, with no thermal terms, above the reactants' complex. None is on the paths above.", "list": [{"between": ["the reactants' complex", "an adduct"], "is_a_saddle": true, "energy_kJ_per_mol": 37.2, "changing_bonds_ang": ["Si–O 2.15", "O–H 1.63"]}, {"between": ["intermediate 1", "an adduct"], "is_a_saddle": true, "energy_kJ_per_mol": 42.3, "changing_bonds_ang": ["N–H 1.36", "O–H 1.17"]}]}, "starts_in_the_search": 10661, "series": ["Si(OH)₂R–NHSiH₃, in which what changes is the group R on the centre", "Si(OPO(OH)₂)(OH)₂–NHSiH₃ with each etchant"], "structures_ang": {"the separate cluster": ["O -1.229 -2.379 0.938", "P -1.022 -1.959 -0.573", "O -1.813 -2.811 -1.470", "O 0.541 -1.938 -0.850", "O -1.355 -0.430 -0.660", "Si -0.827 0.918 0.184", "O -0.561 0.235 1.651", "O -2.023 2.013 0.113", "N 0.556 1.636 -0.457", "Si 2.231 1.179 -0.323", "H -0.925 -1.688 1.571", "H 0.982 -2.806 -0.837", "H -0.129 0.725 2.366", "H -2.939 1.748 0.288", "H 0.372 2.398 -1.115", "H 2.731 0.523 -1.558", "H 3.053 2.390 -0.082", "H 2.358 0.244 0.815"], "the reactants' complex": ["O 0.873 0.806 3.120", "P 0.585 0.074 1.861", "O 1.483 -1.192 1.694", "O -0.925 -0.357 1.827", "O 0.863 0.924 0.576", "Si 0.209 2.061 -0.467", "O 0.178 3.484 0.316", "O 1.226 2.090 -1.732", "N -1.377 1.654 -0.924", "Si -2.876 1.908 -0.097", "O 2.295 -0.264 -2.334", "P 1.460 -1.449 -1.949", "O 1.612 -2.615 -3.048", "O -0.061 -0.992 -2.008", "O 1.753 -2.148 -0.641", "O -1.580 -2.012 -0.083", "O 0.028 -4.128 0.152", "O 1.297 3.488 2.757", "H 1.590 -1.551 0.734", "H -1.205 -0.992 1.091", "H 0.635 3.549 1.200", "H 1.653 1.225 -1.997", "H -1.417 0.995 -1.704", "H -3.774 2.834 -0.838", "H -2.595 2.493 1.234", "H -3.604 0.624 0.066", "H 1.542 -2.305 -3.966", "H -0.673 -1.407 -1.335", "H -2.522 -2.188 -0.230", "H -1.133 -2.889 0.079", "H 0.250 -4.383 1.060", "H 0.753 -3.518 -0.130", "H 2.253 3.653 2.747", "H 1.203 2.527 2.968"], "saddle 1": ["O -1.049 -2.676 0.712", "P -0.473 -1.287 1.205", "O -1.243 -0.888 2.429", "O 1.030 -1.320 1.309", "O -0.867 -0.300 -0.002", "Si -0.357 1.002 -0.839", "O 0.942 1.782 -0.294", "O -1.551 1.766 -1.638", "N 0.395 0.170 -2.301", "Si -0.710 -0.735 -3.446", "O -1.447 3.960 2.903", "P -0.897 2.599 2.260", "O -1.258 1.525 3.373", "O -1.592 2.264 0.968", "O 0.598 2.779 2.130", "O 0.256 -3.656 -1.360", "O 2.217 0.633 2.900", "O 2.130 -1.681 -1.098", "H 1.668 1.419 2.690", "H 1.884 -1.544 -0.143", "H 0.909 2.220 0.607", "H -2.116 2.302 -1.055", "H 1.127 -0.494 -1.936", "H 0.145 -1.704 -4.157", "H -1.275 0.274 -4.359", "H -1.736 -1.393 -2.622", "H -1.250 0.572 3.019", "H 0.928 0.867 -2.841", "H 1.053 -3.074 -1.373", "H 0.593 -4.551 -1.200", "H -2.410 3.981 3.031", "H 1.819 -0.078 2.350", "H 3.096 -1.653 -1.152", "H -0.560 -3.082 -0.072"], "intermediate 1": ["O 1.130 -2.794 -0.825", "P 0.360 -2.122 0.393", "O -0.870 -2.934 0.667", "O 1.323 -1.892 1.538", "O -0.124 -0.701 -0.130", "Si 0.504 0.790 -0.543", "O 2.162 0.925 -0.723", "O -0.586 1.905 -1.061", "N 0.525 0.165 -2.448", "Si -1.093 -0.056 -3.213", "O -1.553 0.983 2.382", "P 0.007 1.220 2.534", "O 0.618 -0.084 3.160", "O 0.600 1.391 1.112", "O 0.245 2.406 3.392", "O -2.316 3.096 0.677", "O -2.604 -1.332 1.965", "O 3.387 -1.513 -1.371", "H -1.999 -1.976 1.504", "H 4.090 -1.722 -0.737", "H 2.606 1.267 0.068", "H -1.111 2.411 -0.393", "H 1.070 -0.703 -2.499", "H -0.947 -1.116 -4.237", "H -1.463 1.221 -3.853", "H -2.070 -0.472 -2.193", "H 0.911 -0.832 2.505", "H 1.069 0.845 -2.992", "H -2.029 3.906 1.125", "H -2.243 2.395 1.359", "H -1.904 0.040 2.196", "H -2.820 -1.744 2.815", "H 3.101 -0.599 -1.145", "H 2.022 -2.374 -1.028"], "saddle 2": ["O 1.009 -2.771 -0.801", "P 0.246 -2.033 0.372", "O -1.056 -2.734 0.603", "O 1.172 -1.851 1.554", "O -0.103 -0.575 -0.199", "Si 0.582 0.913 -0.271", "O 2.172 0.929 -0.692", "O -0.368 2.048 -0.920", "N 0.574 0.243 -2.822", "Si -0.937 -0.486 -3.302", "O -1.512 1.088 2.518", "P 0.044 1.193 2.761", "O 0.536 -0.180 3.324", "O 0.711 1.359 1.350", "O 0.359 2.332 3.651", "O -2.248 3.092 0.679", "O -2.680 -1.118 2.007", "O 3.231 -1.542 -1.487", "H -2.111 -1.763 1.501", "H 3.985 -1.774 -0.924", "H 2.766 1.287 -0.012", "H -1.033 2.493 -0.325", "H 1.395 -0.345 -2.973", "H -1.163 -0.447 -4.774", "H -2.060 0.237 -2.662", "H -0.927 -1.901 -2.875", "H 0.795 -0.898 2.614", "H 0.768 1.158 -3.233", "H -2.028 3.960 1.053", "H -2.158 2.464 1.427", "H -1.931 0.169 2.300", "H -2.907 -1.566 2.836", "H 2.985 -0.626 -1.227", "H 1.894 -2.357 -1.052"], "the products' complex": ["O 1.748 2.700 1.269", "P 1.877 1.213 1.140", "O 2.900 0.671 0.182", "O 2.072 0.598 2.595", "O 0.472 0.587 0.667", "Si -1.107 0.611 1.058", "O -1.213 1.036 2.624", "O -1.916 1.614 0.061", "N 1.896 -1.361 -1.338", "Si 1.199 -0.492 -2.778", "O -1.723 -0.882 0.835", "P -1.348 -2.219 0.014", "O -2.440 -3.203 0.254", "O -1.293 -1.719 -1.500", "O 0.067 -2.622 0.351", "O 1.471 -1.967 2.570", "O -0.395 3.805 -0.005", "O -2.948 0.231 -2.127", "H 2.368 -0.651 -0.709", "H 1.882 -0.394 2.623", "H -2.078 1.241 3.011", "H -1.471 2.505 -0.041", "H 2.607 -2.052 -1.608", "H 2.379 0.121 -3.426", "H 0.575 -1.489 -3.663", "H 0.276 0.537 -2.281", "H -2.686 0.845 -1.403", "H 0.415 3.478 0.467", "H 1.189 -1.863 -0.740", "H 0.918 -2.194 1.776", "H -0.732 4.531 0.542", "H 0.930 -2.212 3.335", "H -1.999 -1.057 -1.775", "H -3.890 0.051 -1.980"]}, "run_times": ["search by a learned potential (OrbMol-v2) plus a model of solvation (34 atoms): 912 s on 32 vCPUs (Intel Xeon).", "convergence of saddles, with the descents to their ends, by B3LYP-D4 in C-PCM water, in PySCF, 4 runs (34 atoms): 1,149 to 1,787 s each on 16 vCPUs (AMD EPYC, Intel Xeon).", "relaxation of the lowest candidates by B3LYP-D4 in C-PCM water, in PySCF, 3 runs (34 atoms): 845 to 1,180 s each on 16 vCPUs (AMD EPYC, Intel Xeon).", "vibrations by B3LYP-D4 in C-PCM water, in PySCF, 10 runs (34 atoms): 839 to 1,357 s each on 32 vCPUs (AMD EPYC, Intel Xeon).", "def2-TZVPD single points in PySCF, in four functionals in SMD water, and in ωB97M-V also in C-PCM and a vacuum, 7 runs (34 atoms): 766 to 1,371 s each on 16 vCPUs (AMD EPYC, Intel Xeon).", "search by a learned potential (OrbMol-v2) plus a model of solvation, 3 runs (16 to 19 atoms): 263 to 438 s each on 16 vCPUs (AMD EPYC, Intel Xeon).", "relaxation of the lowest candidates by B3LYP-D4 in C-PCM water, in PySCF, 2 runs (18 to 19 atoms): 240 to 377 s each on 8 vCPUs (AMD EPYC).", "vibrations by B3LYP-D4 in C-PCM water, in PySCF, 3 runs (16 to 19 atoms): 207 to 462 s each on 16 vCPUs (AMD EPYC).", "relaxation of the lowest candidates by B3LYP-D4 in C-PCM water, in PySCF, 3 runs (7 to 16 atoms): 19 to 199 s each on 4 vCPUs (AMD EPYC).", "search by a learned potential (OrbMol-v2) plus a model of solvation, 2 runs (7 to 8 atoms): 22 to 161 s each on 4 vCPUs (AMD EPYC).", "vibrations by B3LYP-D4 in C-PCM water, in PySCF, 2 runs (7 to 8 atoms): 32 to 79 s each on 4 vCPUs (AMD EPYC).", "def2-TZVPD single points in PySCF, in four functionals in SMD water, and in ωB97M-V also in C-PCM and a vacuum, 5 runs (7 to 19 atoms): 45 to 912 s each on 4 vCPUs (AMD EPYC, Intel Xeon)."]}